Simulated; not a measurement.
{"formula": "Sc3Mg3Co", "space_group": "Fd-3m", "property": "orbital make-up of the electronic states", "method": {"name": "r²SCAN, with Löwdin's projections of the states", "program": "our DFT code", "known_error": "In our tests on 61 crystals, our DFT code and VASP agreed within 0.05 eV on a centre and 1 point on a share nine times in ten, but another choice of orbitals often changes a share by 10 to 60% of itself, and typically moves a centre by 0.1 eV, or by 0.3 for an early metal's d and 0.7 for a metal's p."}, "notes": ["Our DFT code projects the states on free atoms' orbitals, made orthogonal by Löwdin's method, and our own script averages over energy, so counts and shares are approximate.", "A shell's centre is the mean energy of the middle 80% of its filled states, over all its element's atoms, and its marks are the means around their 10% and 90% points. Its count includes its share of the bonds, so a formally empty shell has one too.", "Energies are from the Fermi level, and states are counted down to −12 eV, or −17 for Sc 3d. A shell may have gaps between its marks, so its centre is a mean and needn't be a level. Weight in a distant band can pull a mark far out, and the centre too.", "Densities of states are of both spins, and are converged to about 5%, except beside narrow peaks and in dips. Those at the Fermi level are averaged over about 0.1 eV, so beside a steep edge they take in its tail.", "The rest of the states lies in shells that aren't named, such as most elements' outer s, or in no orbital, as between the atoms. Most metals' empty p shells aren't projected on, so their neighbours' counts and shares take in part of that weight.", "The d shell of Sc is wide enough to take in part of the neighbours' states, so its weight in the filled states and at the Fermi level can be too high.", "The remaining notes are on the crystal's structure and ground state.", "r²SCAN puts the magnetic metals Cr, Fe and Co too low in energy beside many of their compounds, so one that has been made can seem unstable, most of all where that element is among its competing phases."], "caution": "The crystal's structure or ground state is in some doubt; see the notes after the results.", "values": {"filled_shells": {"Sc 3d": {"electrons_per_atom": 1.9, "centre_eV": -1.39, "lower_mark_eV": -2.7, "upper_mark_eV": -0.2}, "Co 3d": {"electrons_per_atom": 8.0, "centre_eV": -1.89, "lower_mark_eV": -2.4, "upper_mark_eV": -1.3}}, "states_at_the_fermi_level_per_eV_per_atom": 0.97, "mean_states_per_eV_per_atom_in_ranges_from_the_fermi_level": {"−1.5 to 0 eV": 0.69, "−0.3 to 0 eV": 0.85, "0 to 0.3 eV": 0.96, "0 to 1.5 eV": 0.88}, "shares_at_the_fermi_level_percent": {"Sc 3d": 57, "Co 3d": 7, "the rest": 36}, "states_at_the_fermi_level_per_eV_per_atom_of_its_element": {"Sc 3d": 1.3, "Co 3d": 0.45}}, "structure": {"origin_choice": 2, "cell": {"a": 13.442}, "sites": [["Sc", "48f", 0.4337, 0.125, 0.125], ["Mg", "16c", 0, 0, 0], ["Mg", "32e", 0.2101, 0.2101, 0.2101], ["Co", "16d", 0.5, 0.5, 0.5]], "relaxed_in": "r²SCAN", "starting_structure": "a calculated one from the Alexandria database"}, "ground_state": {"method": "r²SCAN", "program": "our DFT code", "energy_above_hull_meV_per_atom": 114, "magnetic_order": "ferrimagnetic", "kind_of_order_is_decided_in_this_method": false}, "notes_on_the_results": {"notes": ["Within 1.5 eV of the Fermi level the density of states, per eV and atom and averaged over about 0.1 eV, is highest (1.39) at +1.30 eV. Within 1.5 eV of the Fermi level it is lowest (0.37) at +0.95 eV.", "The remaining notes are on the crystal's structure and ground state.", "The magnetic order is undecided, since the lowest states are too close to rank with confidence. DFT often gives a metal weak moments that the real one lacks, so this one's may not be real."]}, "run_times": {"this_property": ["Our DFT code, r²SCAN single point with density of states (28 atoms, 5×5×5 k-mesh, 9×9×9 k-mesh for the density of states, spin-polarised): 85 s on 16 vCPUs (Intel Xeon)."]}}